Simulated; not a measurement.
{"formula": "LiPrO2", "space_group": "P2_1/c", "property": "point defect", "of": {"defect": "interstitial Li"}, "method": {"name": "r²SCAN supercell at one k-point, searched from several starting structures in PBEsol, corrected for its size, and set against HSE06's band edges", "program": "VASP 6.6.1, with our DFT code for the band edges and the permittivity, and pydefect 0.10.1 for the correction"}, "notes": ["Charges from +1 to −1 were calculated, in a supercell of 64 atoms whose images lie 9.5 Å apart. There, at one mean-value k-point, away from Γ, VASP relaxed seven defect structures with PBEsol, and then, with r²SCAN, the best at each charge that the defect held. A relaxation stops, often at its first step in the second functional, once it is predicted to gain under 4 meV more in the first or 8 meV in the second, and that gain is counted. One that runs out of steps may have up to 50 meV left. The size correction (after Kumagai and Oba) uses a static permittivity of 15.1 to 19.5 by axis.", "Aligned by the mean electrostatic potential, HSE06's valence-band top lies 0.74 eV below r²SCAN's, and its conduction-band bottom 0.22 eV above r²SCAN's, whose gap is 3.99 eV with the supercell's settings. The 4f electrons of Pr are held in the core, so any band edge, level or trapping that they would bring is left out. Unless it is said below, a deep level stays put while those edges move, so its depth changes by that edge's shift.", "Only its likeliest places were calculated, so a lower one may have been missed. Only the nearest neighbours are listed, so longer bonds may be left out. HSE06 often makes so wide a gap too narrow, by a few tenths of an eV or, in the widest, by over 2 eV, so levels may lie further from one edge or both than is given, and one just inside the true gap may be missed. The edges' error also passes into the formation energies of charged states, and of those with a shallow or localised carrier.", "The remaining notes are on the crystal's structure and ground state.", "Pr is calculated as trivalent, with its 4f electrons held in the core, so their moment and levels are left out. Its PAW file is pslibrary's, regenerated with an added f projector that was set by agreement with VASP.", "Pr's filled 4f level can really lie above the anions' bands, and narrow the gap greatly.", "The gap in r²SCAN is usually too narrow, unless a real 4f level lies inside it."], "caution": "Some of these results are doubtful; see the notes after them.", "values": {"host_band_gap_eV": 4.96, "stable_charges": [1, 0], "further_charges_may_be_stable": true, "transition_levels": [{"charges": "+1/0", "above_valence_band_eV": null, "below_conduction_band_eV": null}], "formation_energy_with_fermi_level_at_valence_band_top_eV": {"+1": -3.23, "0": null}, "formation_energy_with_fermi_level_in_mid_gap_eV": -0.75, "growth_for_these_energies": {"favours_the_defect": "most", "chemical_potentials_from_elements_at_0_K_eV": {"Li": -0.02}, "in_equilibrium_with": ["solid Li₂O from the Materials Project", "solid LiPr₂O₃ from Alexandria"]}, "opposite_growth": {"chemical_potentials_from_elements_at_0_K_eV": {"Li": -2.45}, "in_equilibrium_with": ["O₂ gas at 1000 K and 1 bar", "solid Pr₂O₃ from the Materials Project"], "adds_to_formation_energy_eV": 2.43}, "unpaired_electrons": {"+1": 0, "0": 1}}, "structure": {"cell": {"a": 5.813, "b": 6.146, "c": 5.827, "beta": 102.26}, "sites": [["Li", "4e", 0.1638, 0.1418, 0.1888], ["Pr", "4e", 0.2989, 0.57, 0.1984], ["O", "4e", 0.0733, 0.6305, 0.7961], ["O", "4e", 0.4084, 0.2386, 0.9838]], "relaxed_in": "r²SCAN", "starting_structure": "a calculated one from the Materials Project"}, "ground_state": {"method": "r²SCAN", "program": "our DFT code", "energy_above_hull_meV_per_atom": 0, "magnetic_order_without_4f_moments": "none"}, "notes_on_the_results": {"notes": ["It isn't known whether the defect can turn negative.", "At a charge of +1, it has 4 O at 1.79 to 2.02 Å and 1 Li at 2.15 Å, and one Li atom has moved 0.9 Å away from it. At a charge of 0 the defect has the localised electron. It is shared by two Pr, which close from 3.68 to 3.55 Å and hold 28% and 16% of its orbital.", "The competing phases have Pr only as trivalent, so a real phase with another valence could raise the defect's least cost. From its element at 0 K, whatever else that would form, it costs 0.02 eV less.", "The following capture's numbers are only for information, and aren't settled, since the energy of one of its two charges isn't. At a charge of 0 the defect can capture a hole from the valence-band top, which frees 4.45 eV. The atoms then move, by 2.1 amu^½ Å in mass-weighted distance, and give 0.86 eV to phonons, so the emission peaks at 3.59 eV. Of that relaxation, 0.36 eV is the correction for the cell's size, mostly for the ions' polarisation beyond it. The motion and its forces are only those within the cell. By the forces that set off that motion, the phonons' mean energy is 54 meV, and so the Huang–Rhys factor is 16. That makes the band 0.51 eV wide at half its height in the cold, and 0.57 eV at 300 K. The two states' parabolas cross 3.7 eV up, which is the classical barrier to capture without light. Any error in HSE06's gap passes into these energies.", "At a charge of 0 the electron is loosely trapped. In our tests such ones came out up to 1.1 eV deeper than in HSE06, so that charge's energy and levels aren't settled.", "These numbers aren't settled, and are only for information. With the Fermi level at the valence-band top, the formation energy came out at 1.22 eV at a charge of 0. A localised carrier's energy is from an orbital of the distorted cell without it, and moves with its band edge from r²SCAN to HSE06. Counted from the valence-band top, the runs put the level (+1/0) at 4.45 eV.", "O₂ is taken as no richer than at 1000 K and 1 bar, and all else is at 0 K. With the Fermi level less than 3.23 eV above the valence-band top its energy is below zero, so it would form until it had pushed the Fermi level back.", "The remaining notes are on the crystal's structure and ground state.", "Learned potentials relaxed some other structures of this formula and put them higher, and DFT didn't calculate them, so one may still be lower."], "on_the_method": {"known_error": "This sort of defect wasn't checked systematically, but donors' levels deeper than 0.1 eV were 0.4 eV from measured ones on average, and anion vacancies' 0.6 eV; formation energies were 0.5 eV off for Schottky and Frenkel pairs, nearly all in halides, and a like calculation of neutral oxygen vacancies was 0.8 eV off."}}, "run_times": {"this_property": ["Our DFT code, r²SCAN single point (16 atoms, 48 k-points): 10 s on 4 vCPUs (AMD EPYC).", "Our DFT code, HSE06 single point with band energies (16 atoms, 30 k-points, bands at 3 k-points): 73 s on 16 vCPUs (AMD EPYC).", "Our DFT code, r²SCAN single point with band energies (16 atoms, 90 k-points, bands at 4 k-points): 12 s on 4 vCPUs (AMD EPYC).", "Our DFT code, r²SCAN DFPT Γ-point phonons, permittivity and Born charges with their ground state (16 atoms, 48 k-points, 4×4×4 k-mesh for the field's response in a reduced basis, 128-point k-mesh for the sum of the electric susceptibility): 4.5 min on 16 vCPUs (AMD EPYC).", "pydefect, finite-size charge corrections, 15 runs: 1 to 4 s each on 4 vCPUs (AMD EPYC), summing to 29 s.", "Its runs, timed or not, include those on the perfect crystal, and any on an element, but not those behind its hull of competing phases."]}}